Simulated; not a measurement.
{"formula": "Cu2SiTe3", "space_group": "Imm2", "property": "surface energy and work function", "of": {"face": "(1 0 1)", "terminations": ["2 Cu, with Si at 0.09 Å beneath it as cut", "3 Te, with Si at 0.79 Å beneath it as cut"]}, "method": {"name": "r²SCAN+rVV10 on a slab", "program": "dft", "known_error": "In our r²SCAN tests, work functions were 0.2 eV too low on average and up to 0.7 (37 faces of 16 crystals), and five elements' mean surface energies within 21% of measurement; compounds' are untested."}, "notes": ["The surface stress is rough: in our test on one face of a metal, it went from 0.8 to 1.9 N/m with the mesh and the thickness.", "The cut breaks 4.5 Cu–Te (2.53 Å) and 2.2 Si–Te (2.64 Å) bonds per nm², for the two new faces together.", "The slab's two sides differ, so its energy and stress are their means, and any pair of numbers is in the order of the terminations.", "The slab is bare and stoichiometric. A learned potential (PET-OMat) chose its cut and starting positions, from which r²SCAN+rVV10 relaxed it, with its middle held. A reconstruction may have been missed, and no other thickness was tried.", "The values leave out spin–orbit coupling.", "The remaining notes are on the crystal's structure and ground state.", "r²SCAN+rVV10 puts Cu's and Ag's filled d levels too high, so such a compound's gap is typically 0.6 to 1.1 eV too narrow, and can close."], "structure": {"cell": {"a": 4.212, "b": 12.439, "c": 5.872}, "sites": [["Cu", "4d", 0, 0.3338, 0], ["Si", "2a", 0, 0, 0.0266], ["Te", "2b", 0, 0.5, 0.2564], ["Te", "4d", 0, 0.1693, 0.2599]], "relaxed_in": "r²SCAN+rVV10", "starting_structure": "a calculated one from the Materials Project", "slab": {"atoms": 30, "thickness_A": 17.1, "surface_cell": {"a": 7.19, "b": 7.19, "gamma": 119.7}}}, "values": {"mean_surface_energy_J_per_m2": 0.51, "work_function_eV": [4.85, 5.5], "mean_tensile_surface_stress_averaged_over_directions_N_per_m": 0.2, "outer_atoms_move_out_from_slab_middle_A": [{"Cu": -0.61}, {"Te": 0.0}]}, "ground_state": {"method": "r²SCAN+rVV10", "program": "dft", "energy_above_hull_meV_per_atom": 24, "magnetic_order": "none"}, "run_times": {"this_property": ["The learned potential PET-OMat, first guess at the structure, which DFT may not use (6 atoms): 8 s on 4 vCPUs (AMD EPYC).", "The learned potential PET-OMat, screening and relaxations of candidate slabs, 4 runs (at most 112 atoms): from 40 s (1 face) to 4.0 min (14 faces) on 16 vCPUs (AMD EPYC), summing to 6.7 min.", "r²SCAN+rVV10 relaxation in a fixed cell, 4 runs (cell with vacuum): from 36 s (18 atoms, 63 k-points, 6 steps) to 2.2 min (36 atoms, 30 k-points, 7 steps) on 16 vCPUs (AMD EPYC), summing to 5.2 min.", "r²SCAN+rVV10 single point, 8 runs: from 20 s (6 atoms, 1,216 k-points) to 1.9 min (36 atoms, 56 k-points, cell with vacuum) on 16 vCPUs (AMD EPYC), summing to 6.9 min.", "Together these used 5.0 vCPU-hours.", "These runs were for 4 cuts of its faces together."]}}